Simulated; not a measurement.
{"fragment": "Al(CH3CH(CH2)CH3)F2", "formula": "AlC4H9F2", "abbreviations": {"CH3CH(CH2)CH3": "isobutyl, C4H9"}, "face": "CoAl(110)", "about": "Part of a network of reactions for the thermal atomic layer deposition of CoAl on itself. The slab was cut from the crystal at rev-vdW-DF2's lattice (a = 2.839 Å), and is 6.2 Å thick, with its lowest 50% of atoms held and Al and Co outermost. It's the face that NiAl and RhAl have lowest in rev-vdW-DF2, and its surface energy is 5% above that of CoAl's own lowest, (210), at the middle of the film's range of chemical potentials. In rev-vdW-DF2's tests of this slab with Cl, CO and an adatom, a finer k-mesh than the energies' moved an energy of adsorption by up to 0.02 eV (0.8%), a wider cell (where the site was the same) by 0.006 eV (0.3%), and more held layers by 0.04 eV (1.9%), where the percentages are of those energies' mean size. The clean slab has no moment in rev-vdW-DF2, but r²SCAN+rVV10 has a magnetic state that is 41 meV an atom lower, which isn't used.", "method": "Plane-wave PAW DFT. rev-vdW-DF2 made the structures and vibrations, from starts that learned potentials proposed, and r²SCAN+rVV10, optB88-vdW and RPBE are single points on those structures. optB88-vdW is close kin to rev-vdW-DF2, so their agreement shows little, and RPBE has no dispersion, so it binds large fragments too weakly. A star marks what is adsorbed. Each fragment is alone in its cell on a clean face, where a film that grows is crowded and rough. Energies are electronic, with no zero-point energy unless they say so. The slab is Al32Co32, with its lowest 32 atoms held, in a cell of 0.91 nm² by 25 Å, with a dipole correction. Its k-mesh is 2×2 shifted for structures and 3×3 shifted for energies, which are extrapolated from a Gaussian smearing of 0.2 eV. Each energy had a search for lower electronic states. rev-vdW-DF2's also tested for a magnet, and the other methods have spin only where it found one. Free molecules and solids were relaxed in rev-vdW-DF2 too, in cells and meshes of their own, and each method has one cutoff for them and the slab. Atoms count as bonded within 1.22 times the sum of their covalent radii plus 0.1 Å, and hollows of different stacking aren't told apart. Wavenumbers are with the slab held still, so by the reduced mass the stretch of a bond to one of its atoms is too low, by up to about half where that atom is much the lighter.", "search": "The learned potential PET-MAD relaxed 112 starts, which were made by docking it at random sites. It then tried 96 changes to the lowest. Another learned potential relaxed 144 more starts. DFT relaxed 5 of the proposed structures.", "known_errors": ["Against 9 binding energies of H, O and small molecules on Ru, Rh and Ir, derived from measurements, the mean absolute error was 0.33 eV (29% of the mean size) in rev-vdW-DF2, 0.49 (43%) in r²SCAN+rVV10, 0.33 (29%) in optB88-vdW and 0.29 (25%) in RPBE. In rev-vdW-DF2, all of them were too strong. RPBE's error is mostly that of NH₃ and two alkanes, which it binds too weakly or not at all. In rev-vdW-DF2, 7 differences between them of over 0.2 eV (0.61 on average) were 25% off, and 100% had the right sign. So rev-vdW-DF2 missed our pass mark (0.2 eV and 25%, with differences under 50% off and 85% right in sign). Trends between faces are barely tested. No measured case had a halogen, a precursor or a large ligand, or was on Mo or a compound.", "In all 26 whole reactions that were checked against tabulated enthalpies (of metal halides, carbonyls and RuO₄), all four methods put the way from the gaseous precursor to the film too far uphill, by a mean 1.6 to 1.9 eV a molecule (47% to 57% of the mean size). Their spread doesn't show this error, and how it's shared among the steps is unknown.", "A random 75 early fragments were searched again, about three times as hard and from another seed. In rev-vdW-DF2 that found a state over 0.1 eV lower (3% of a mean formation energy) in 6 of them, by at most 0.8 eV. The larger ones among them had had about 50 to 65 starts on PET-MAD, where later ones have 112."], "first_starts_that_became_something_else_on_PET-MAD": {"AlF2* + CH3CH(CH2)CH3*": 3}, "adsorption_energy_eV": {"reaction": "Al(CH3CH(CH2)CH3)F2(g) → Al(CH3CH(CH2)CH3)F2*", "rev-vdW-DF2": -1.9, "r²SCAN+rVV10": -2.06, "optB88-vdW": -2.01, "RPBE": -0.73, "range": "1.33 eV, 79% of their mean size (0.16 eV without RPBE)", "signs": "agree"}, "formation_energy_eV": {"reaction": "Al(solid) + 4 CH4(g) + 2 HF(g) → Al(CH3CH(CH2)CH3)F2* + 4.5 H2(g)", "rev-vdW-DF2": -2.03, "r²SCAN+rVV10": -1.9, "optB88-vdW": -2.43, "RPBE": -0.13, "range": "2.30 eV, 142% of their mean size (0.53 eV without RPBE)", "signs": "agree"}, "desorption": {"about": "Whole, by detailed balance with an ideal gas, assuming that every collision sticks with no barrier, on 15 sites a nm². It may react sooner. The adsorbate's atoms vibrate harmonically on a rigid slab, with imaginary modes and those under 50 cm⁻¹ raised to that, which understates the entropy of what is loosely bound.", "°C": [200, 300, 400], "rev-vdW-DF2_zero_point_change_on_adsorbing_eV": -0.04, "free_energy_of_adsorption_at_10_Pa_eV": {"rev-vdW-DF2": [-0.51, -0.22, 0.07], "r²SCAN+rVV10": [-0.67, -0.38, -0.09], "optB88-vdW": [-0.62, -0.33, -0.04], "RPBE": [0.66, 0.95, 1.24]}, "log10_rate_constant_per_s": {"rev-vdW-DF2": [-1.6, 1.9, 4.3], "r²SCAN+rVV10": [-3.3, 0.5, 3.1], "optB88-vdW": [-2.7, 0.9, 3.5], "RPBE": [10.9, 12.2, 13.0], "range": [14.2, 11.7, 9.9], "range_without_RPBE": [1.7, 1.4, 1.2]}}, "in_rev-vdW-DF2": {"bonded": "Al to 2 Al and 1 Co; F to 1 Al (×2)", "bonds_to_the_slab_Å": {"Al1–Co(s)": [2.35], "Al1–Al(s)": [2.88, 2.91], "F15–Al(s)": [1.96], "F16–Al(s)": [1.99]}, "own_bonds_Å": {"Al1–C2": 1.98, "C2–C5": 1.53, "C5–H6": 1.15, "C5–C7": 1.53, "C5–C11": 1.53, "Al1–F15": 1.83, "Al1–F16": 1.82}, "bader_charge_e": -0.35, "bader_charges_e": {"Al1": 2.27, "C2": -0.66, "C5": 0.06, "C7": 0.02, "C11": 0.01, "F15": -0.95, "F16": -0.95}, "work_function_eV": {"clean": 5.0, "with_it": 4.79}, "d_band_centre_of_the_bonded_atoms_when_clean_eV": -0.72, "largest_move_of_a_slab_atom_Å": 0.3, "wavenumbers_cm-1": "42 65 81 91 114 123 163 180 208 214 236 250 274 298 350 383 431 480 512 631 654 802 887 934 939 991 1042 1124 1150 1168 1244 1262 1344 1362 1385 1418 1431 1441 1446 2384 2896 2906 2916 2947 2968 2983 2986 2990", "poses_and_their_eV_above_it_on_the_structures_mesh": [["Al to 2 Al and 1 Co; F to 1 Al (×2)", 0.0], ["Al to 2 Al and 1 Co; F to 1 Al (×2)", 0.04], ["Al to 2 Al and 1 Co; F to 1 Al (×2)", 0.12], ["Al to 2 Al and 2 Co; F to 1 Al; F to 1 Co", 0.32]], "structure_Å": "Al1 0.00 0.00 2.05; C2 0.59 1.31 3.41; H3 -0.27 2.00 3.51; H4 0.71 0.83 4.40; C5 1.85 2.10 3.06; H6 1.86 2.29 1.93; C7 1.90 3.49 3.70; H8 1.01 4.08 3.43; H9 1.93 3.40 4.80; H10 2.79 4.04 3.37; C11 3.12 1.30 3.38; H12 4.03 1.82 3.06; H13 3.11 0.31 2.89; H14 3.19 1.12 4.46; F15 -1.82 -0.11 2.15; F16 0.62 -1.70 2.22; Al(s) -2.24 0.19 0.25; Al(s) 1.00 -2.09 0.30; Co(s) 0.22 0.23 -0.27"}, "run_times": ["a search for a fragment's poses with the learned potential PET-MAD (80 atoms): 697 s on 16 vCPUs (AMD EPYC).", "relaxations with a learned potential, and not DFT (80 atoms): 33 s on one shared H100.", "rev-vdW-DF2 relaxation of a slab, 6 runs (64 to 80 atoms): 17 to 277 s each on 16 vCPUs (AMD EPYC, Intel Xeon).", "rev-vdW-DF2 single point on a slab, with a search for lower electronic states, 3 runs (64 to 80 atoms): 11 to 440 s each on 16 vCPUs (AMD EPYC, Intel Xeon).", "r²SCAN+rVV10 single point on a slab, with a search for lower electronic states, 2 runs (64 to 80 atoms): 66 to 117 s each on 16 vCPUs (AMD EPYC).", "optB88-vdW single point on a slab, with a search for lower electronic states, 2 runs (64 to 80 atoms): 23 to 33 s each on 16 vCPUs (AMD EPYC).", "RPBE single point on a slab, with a search for lower electronic states, 2 runs (64 to 80 atoms): 18 to 30 s each on 16 vCPUs (AMD EPYC).", "rev-vdW-DF2 force constants of an adsorbate by finite differences in the DFT code, 3 runs (80 atoms): 230 to 446 s each on 16 vCPUs (AMD EPYC, Intel Xeon)."]}